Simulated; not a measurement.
{"formula": "GaAlTe2", "space_group": "P-6m2", "property": "second-order optical susceptibility", "method": {"name": "r²SCAN perturbation theory to third order, for the electrons at low frequency with the ions held, on the structure from r²SCAN+rVV10", "program": "The DFT code, with our own scripts for the figures over directions", "known_error": "In our tests on CdTe, ZnGeP₂, GaAs and ZnO, whose gaps in r²SCAN are under 1.5 eV, the largest entries were 1.2, 1.2, 1.35 and 3.2 times those measured with infrared light (ZnO's by Zu et al., arXiv:2304.14532), and a smaller entry was far rougher."}, "notes": ["The response has local fields but no excitons, and keeps r²SCAN's own gap, which is about 0.9 eV on its k-mesh, though a mesh can miss the band edges.", "d is half of χ⁽²⁾, in Voigt's notation with x along a and z along c. Symmetry, and Kleinman's at low frequency, gives the entries that aren't listed, and all change sign in the inverted crystal.", "A powder's d is Kurtz and Perry's root mean square over orientations, which ignores phase matching. The largest d is a size, without its sign.", "Miller's ratio is the powder's d over the cube of the mean linear susceptibility.", "A direction in square brackets is a lattice vector's.", "The values leave out spin–orbit coupling.", "The remaining notes are on the crystal's structure and ground state.", "Without spin–orbit coupling, a narrow gap in r²SCAN+rVV10 of a compound of Sb, Te, Hg or Tl can be too wide as well as too narrow."], "caution": "The crystal's structure or ground state is in some doubt; see the notes after the results.", "values": {"powder_d_pm_per_V": 28.4, "largest_d_with_pump_and_harmonic_polarised_alike_pm_per_V": 41.2, "light_polarised_for_that_d": "along [1 −1 0]", "d_pm_per_V": {"d22": -41.2}, "refractive_indices_for_light_polarised": {"across c": 2.916, "along c": 2.524}, "miller_ratio_pm_per_V": 0.091}, "structure": {"cell": {"a": 4.076, "c": 17.142}, "sites": [["Ga", "2g", 0, 0, 0.0708], ["Al", "2h", "1/3", "2/3", 0.4253], ["Te", "2g", 0, 0, 0.3513], ["Te", "2i", "2/3", "1/3", 0.144]], "relaxed_in": "r²SCAN+rVV10", "starting_structure": "a calculated one, made by putting other elements into a structure from the Materials Project or the Crystallography Open Database and relaxing it with the learned potential PET-OMat"}, "ground_state": {"method": "r²SCAN+rVV10", "program": "dft", "energy_above_hull_meV_per_atom": 14, "magnetic_order": "none"}, "notes_on_the_results": {"notes": ["The remaining notes are on the crystal's structure and ground state.", "The crystal lies 14 meV per atom above another structure of this formula, one from our own calculations in space group Cm."]}, "run_times": {"this_property": ["r²SCAN DFPT Raman tensors and χ⁽²⁾ with their ground state (8 atoms, 72 k-points, 676-point k-mesh for the density and further k-points of its own for the field's response): 6.3 min on 16 vCPUs (Intel Xeon)."]}}